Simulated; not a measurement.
{"formula": "Ba2Ni3O8", "space_group": "C2/m", "property": "refractive index and optical absorption", "method": {"name": "r²SCAN+U by independent particles, moved to HSE06's gap, without excitons, local fields, phonons or spin–orbit coupling", "program": "dft"}, "notes": ["The onsets share the error of HSE06's gap. In our tests on eight compounds of Cr, Fe, Co or Ni without moments, HSE06's gap was always wider than the measured one, by 0.5 to 2.3 eV, about as much as it lay above plain r²SCAN's.", "Coordinates of k are in the reciprocal axes of the conventional cell.", "The remaining notes are on the crystal's structure and ground state.", "In a compound of low-spin Fe, Co or Ni without moments, the gap in r²SCAN+U can be too wide as well as too narrow."], "caution": "Some of these results are doubtful; see the notes after them.", "values": {"refractive_index_at_long_wavelengths": 2.52, "electronic_permittivity": 6.33, "refractive_index_at_589_nm": 2.81, "refractive_index_at_589_nm_by_polarisation": {"perpendicular to the bc plane": 2.62, "along b": 2.87, "along c": 2.93}, "birefringence_at_long_wavelengths": 0.223, "birefringence_at_589_nm": 0.304, "abbe_number": null, "onset_of_direct_absorption_at_1_per_μm_eV": 2.5, "onset_above_band_gap_eV": 0.27, "onset_of_direct_absorption_at_10_per_μm_eV": 2.72, "direct_absorption_at_589_nm_per_μm": 0, "efficiency_of_an_ideal_solar_cell_0.5_μm_thick_by_direct_absorption_percent": 10.9}, "structure": {"cell": {"a": 12.28, "b": 5.832, "c": 5.016, "beta": 108.85}, "sites": [["Ba", "4i", 0.2802, 0, 0.8191], ["Ni", "2a", 0, 0, 0], ["Ni", "4h", 0, 0.2501, 0.5], ["O", "4i", 0.0833, 0, 0.3925], ["O", "4i", 0.4099, 0, 0.5285], ["O", "8j", 0.0841, 0.2208, 0.8802]], "relaxed_in": "r²SCAN+U (U = 2.4 eV on Ni)", "starting_structure": "a guess, made by putting other elements into a known structure and scaling its cell"}, "ground_state": {"method": "r²SCAN+U", "program": "dft", "energy_above_hull_meV_per_atom": 184, "magnetic_order": "none"}, "notes_on_the_results": {"notes": ["The shift to HSE06's gap, of 1.31 eV, is probably set by d or f levels. It would then be false for the other transitions, and this spectrum far from the real one.", "Every transition is moved up by 1.31 eV, which makes the least direct gap 2.48 eV, as in HSE06. The band gap in HSE06 is 2.23 eV, and without phonons nothing is absorbed between the two.", "The transition across r²SCAN+U's least direct gap, at a point near k = (0.65, 0, 0.23), is forbidden or nearly so: its Kane energy 2|p|²/m is under 0.01 eV. The first transition at that point whose mean Kane energy is 1 eV or more lies 2.38 eV higher.", "The polarisations' onsets lie close together: their spread, from where one reaches 1 per μm to where all do, is 0.01 eV.", "Up to 9 eV, the mean ε₂, smoothed, has peaks of 10 at 4.7 eV and 3.6 at 7.4 eV.", "The mean index rises by 0.5623 from 656 to 486 nm, for an Abbe number of 3.2, which doesn't count, since the crystal absorbs at or near those wavelengths.", "Sunlight (AM1.5G) offers 10.1 mA/cm² above the band gap of 2.23 eV, of which a film 500 nm thick on a mirror, with no reflection at its front, absorbs 6.2 by direct transitions. With only the radiative loss of a perfect absorber with that gap, a film's efficiency would be 10.9%. That is as uncertain as the absorption near the edge.", "The shift exceeds the gap that it corrects, so the strength of the absorption near the edge is uncertain.", "If this gap lies between the filled and the empty d levels of Ni, HSE06 may overstate it, since in pyrite it sets such levels over 1 eV farther apart than GW does (Zhang and Jiang, 2021, Front. Chem. 9, 747972). The onsets would then be too high, and the index too low."], "on_the_method": {"known_error": "In our test on pyrite, in which so large a shift was set by d levels, this method put the edge of absorption over 1 eV too high."}}, "run_times": {"this_property": ["HSE06 single point with band energies (13 atoms, 100 k-points, bands at 5 k-points): 31 s on 16 vCPUs (AMD EPYC).", "r²SCAN+U single point with independent-particle optics, 2 runs (13 atoms, 240 k-points): 45 s (1 k-point for the optics, 42 empty bands) and 16 min (63 empty bands) on 4 vCPUs (AMD EPYC).", "Together these used 76 vCPU-minutes."]}}